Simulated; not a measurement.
{"formula": "LiBiPt2O4", "space_group": "P4/nmm", "property": "refractive index and optical absorption", "method": {"name": "r²SCAN by independent particles, moved to HSE06's gap, without excitons, local fields, phonons or spin–orbit coupling", "program": "dft", "known_error": "In our tests on 54 crystals with direct gaps over 1.2 eV, it missed the refractive index measured below the gap by 3% on average, while Abbe numbers were about a quarter too high, and absorption near the edge was often only half the measured."}, "notes": ["If p, d or f levels of Bi and Pt form a band edge, spin–orbit coupling mixes them, which can brighten a weak or forbidden transition, though not one that parity forbids, and can shrink the spread between polarisations.", "The onsets share the error of HSE06's gap. We have no test on such crystals, and in our tests on nine compounds of Pd, Pt or Ir without moments, none an oxide, fluoride or chloride, HSE06 missed the measured gap by 0.3 eV on average, either way."], "caution": "Some of these results are doubtful; see the notes after them.", "structure": {"origin_choice": 2, "cell": {"a": 6.912, "c": 4.355}, "sites": [["Li", "2a", 0.75, 0.25, 0], ["Bi", "2c", 0.25, 0.25, 0.0351], ["Pt", "4e", 0, 0, 0.5], ["O", "8i", 0.25, 0.523, 0.7407]], "relaxed_in": "r²SCAN", "starting_structure": "a calculated one from the Open Quantum Materials Database"}, "values": {"refractive_index_at_long_wavelengths": 2.93, "electronic_permittivity": 8.57, "refractive_index_at_589_nm": 3.5, "refractive_index_at_589_nm_by_polarisation": {"across c": 3.64, "along c": 3.2}, "birefringence_at_long_wavelengths": 0.14, "birefringence_at_589_nm": 0.437, "abbe_number": null, "onset_of_direct_absorption_at_1_per_μm_eV": 2.06, "onset_above_band_gap_eV": 0.81, "onset_of_direct_absorption_at_10_per_μm_eV": 2.42, "direct_absorption_at_589_nm_per_μm": 2.0, "efficiency_of_an_ideal_solar_cell_0.5_μm_thick_by_direct_absorption_percent": 11.1}, "ground_state": {"method": "r²SCAN", "program": "dft", "energy_above_hull_meV_per_atom": 0, "magnetic_order": "none"}, "notes_on_the_results": {"notes": ["Every transition is moved up by 0.78 eV, which makes the least direct gap 2.05 eV, as in HSE06. The band gap in HSE06 is 1.25 eV, and without phonons nothing is absorbed between the two.", "The transition across r²SCAN's least direct gap, at A, is weak: its Kane energy 2|p|²/m is 0.53 eV, as a mean over polarisations (0.80 across c and 0.00 along c). Several states lie at each end, and the Kane energy is summed over those at one end. The first transition at that point whose mean Kane energy is 1 eV or more lies 0.56 eV higher.", "Some polarisation reaches 1 per μm at 2.05 eV, and at 2.37 eV all of them do, a spread of 0.32 eV. By axis, it is first reached at 2.05 eV across c and 2.37 eV along c.", "Up to 9 eV, the mean ε₂, smoothed by 0.1 eV, has peaks of 12 at 4.3 eV and 11 at 5.1 eV.", "Light of 589 nm lies above the direct gap, so the index there is the real part of a complex one, which we haven't tested and which can change fast with the wavelength. The mean index rises by 0.5466 from 656 to 486 nm, for an Abbe number of 4.6, which doesn't count, since the crystal absorbs at or near those wavelengths.", "Sunlight (AM1.5G) offers 37.7 mA/cm² above the band gap of 1.25 eV, of which a film 500 nm thick on a mirror, with no reflection at its front, absorbs 13.1 by direct transitions. With only the radiative loss of a perfect absorber with that gap, a film's efficiency would be 11.1%. With so indirect a gap a real film also absorbs with a phonon's help, as silicon does, and could be far more efficient.", "Spin–orbit coupling, which is left out, narrows the least direct gap by 0.41 eV, and may move the onsets by as much. The absorption at 589 nm could then be much stronger. A solar cell's efficiency could be far from this one.", "The remaining notes are on the crystal's structure and ground state.", "In r²SCAN, a gap as narrow as this crystal's is often half the real one, or less."]}, "run_times": {"this_property": ["HSE06 single point with band energies (16 atoms, 64 k-points, bands at 1 k-point): 36 s on 16 vCPUs (Intel Xeon).", "r²SCAN single point with independent-particle optics (16 atoms, 144 k-points, 36-point k-mesh for the optics, 145 bands, k·p interpolation between the k-points): 78 s on 4 vCPUs (Intel Xeon).", "r²SCAN single point with independent-particle optics (16 atoms, 144 k-points, 1 k-point for the optics, 41 empty bands): 21 s on 4 vCPUs (Intel Xeon).", "Together these used 16 vCPU-minutes."]}}